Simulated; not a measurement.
{"material": "amorphous Ge₂₇In₁₅Te₅₈", "nominal_atomic_percent": {"Ge": 27.0, "In": 15.0, "Te": 58.0}, "how_its_cells_were_made": "A learned potential (a NEP) cooled 6 melts of about 100 atoms (starting temperature 1200 K) at 0.7 to 2.1 K/ps, under 0.3 GPa, and another, PET-MAD, annealed them. VASP, in r²SCAN+rVV10 without spin, then relaxed each glass's atoms and volume at 0 K. The melts were cooled under a load, which was chosen to bring six trial glasses near their measured densities. So fast a quench leaves more disorder than a real glass has, and the composition may really crystallise or unmix.", "cell": "Number 6 of 6. One cell's values scatter about the glass's.", "atoms_in_the_cell": {"Ge": 28, "In": 16, "Te": 60}, "structure": {"method": "A learned potential's quench, last relaxed in r²SCAN+rVV10 by our DFT code.", "cubic_cell_side_angstrom": 15.034, "positions_angstrom": {"Ge": [[3.23, 4.42, 13.64], [6.53, 9.68, 1.86], [14.17, 8.73, 7.35], [4.92, 5.68, 6.91], [5.41, 9.24, 5.44], [2.97, 14.73, 7.23], [10.36, 6.29, 10.47], [1.98, 3.26, 2.26], [13.99, 5.34, 5.93], [8.17, 14.07, 12.71], [13.17, 7.81, 11.14], [12.45, 9.57, 5.3], [13.35, 9.54, 14.42], [13.32, 13.34, 14.45], [9.55, 4.64, 1.22], [3.99, 7.87, 11.15], [14.48, 4.7, 9.57], [14.28, 11.13, 2.57], [10.51, 6.23, 14.49], [7.68, 2.65, 9.4], [7.14, 9.22, 9.6], [2.54, 5.94, 7.9], [7.77, 1.31, 2.29], [2.3, 0.23, 14.59], [14.47, 13.4, 1.62], [0.36, 1.62, 14.05], [0.47, 14.34, 9.8], [7.52, 2.45, 13.77]], "In": [[10.55, 5.45, 3.56], [2.69, 10.58, 13.6], [14.34, 5.33, 0.04], [11.29, 2.05, 13.81], [4.43, 0.81, 11.17], [11.65, 10.75, 9.12], [9.76, 11.62, 12.54], [5.81, 13.12, 4.33], [8.93, 13.81, 8.97], [11.05, 3.07, 7.67], [6.53, 5.36, 3.68], [5.59, 2.08, 5.38], [3.26, 10.37, 2.42], [10.85, 13.02, 2.74], [7.2, 8.04, 13.5], [14.64, 13.89, 5.73]], "Te": [[7.32, 7.07, 5.92], [12.28, 3.52, 5.08], [8.68, 8.82, 0.7], [7.12, 10.47, 11.96], [1.97, 5.65, 0.96], [9.37, 1.36, 11.86], [4.76, 7.88, 2.46], [3.76, 2.29, 0.31], [5.59, 3.2, 11.98], [11.21, 13.1, 10.58], [13.54, 14.98, 7.99], [10.57, 2.2, 1.45], [3.45, 11.59, 4.9], [9.01, 1.1, 7.41], [2.37, 1.36, 9.23], [3.19, 13.8, 12.68], [14.83, 7.07, 4.1], [10.15, 7.63, 5.24], [6.54, 13.91, 10.55], [8.61, 5.75, 12.56], [5.14, 11.53, 0.62], [8.16, 3.12, 4.6], [14.31, 9.95, 9.76], [1.97, 12.6, 8.29], [6.78, 0.0, 14.7], [1.61, 8.06, 6.63], [5.32, 3.29, 8.03], [5.08, 0.49, 3.01], [6.92, 4.68, 0.95], [0.83, 3.92, 7.2], [9.65, 8.61, 8.96], [8.76, 14.31, 3.94], [14.98, 7.73, 13.19], [9.0, 4.89, 8.5], [13.45, 0.37, 12.8], [14.92, 11.09, 5.12], [1.98, 13.77, 1.69], [7.4, 10.64, 4.16], [4.43, 7.58, 13.73], [0.79, 9.34, 1.49], [14.38, 11.58, 12.93], [12.89, 6.44, 8.1], [3.37, 10.27, 10.61], [5.6, 14.56, 6.92], [5.8, 10.75, 7.9], [2.04, 6.21, 10.49], [8.54, 11.63, 7.17], [11.47, 11.82, 6.52], [13.05, 14.76, 3.34], [12.66, 2.82, 9.9], [1.81, 0.48, 5.07], [3.96, 4.46, 4.6], [14.49, 2.56, 1.24], [6.05, 6.87, 9.85], [1.09, 3.33, 12.3], [11.77, 10.36, 2.59], [12.81, 6.7, 2.07], [12.28, 4.64, 13.17], [11.21, 9.04, 12.69], [10.74, 13.28, 14.86]]}}, "density": {"method": "The volume that VASP's r²SCAN+rVV10 gave after the learned potential's quench.", "known_error": "It was about 4% under the measured density in 32 chalcogenide glasses and films.", "g_per_cm3": 5.63}, "thermal_conductivity": {"method": "Calculated by the harmonic theory of Allen and Feldman, in r²SCAN+rVV10 without spin, by our plane-wave PAW DFT code. That relaxed the cell's atoms again at its volume, to 0.003 eV/Å, and found its force constants by perturbation theory, at 300 eV and Γ. They were interpolated to 4×4×4 wavevectors, with the long-ranged forces of the Born charges. A mode's diffusivity sums its couplings to the others by the heat flux, and we gave that sum's delta function a Gaussian's standard deviation of 0.3 meV, which is four spacings of the lower half of the modes. The modes have Bose–Einstein statistics, and the structure is frozen at every temperature. Anharmonicity, the long free paths of sound waves, any electrons' heat and a film's interfaces are left out.", "known_error": "It usually reads low, and it failed its check on changes. For about 35 chalcogenide glasses and films at room temperature, it gave a median of about 0.75 of the measured value, and 0.6 to 1.15 for eight in ten. Most bulk selenides read about 0.7, as did Ge₂Sb₂Te₅, the best-measured film, while one laboratory's films and two Te-rich glasses mostly read high. It followed the changes among bulk Ge–Ga–Se glasses, but among like tellurides it did worse than assuming none. Other temperatures are unchecked, and many such glasses soften or crystallise below 600 K.", "at_300_k_w_per_m_k": 0.141, "along_x_y_and_z_at_300_k_w_per_m_k": [0.137, 0.131, 0.155], "by_temperature_w_per_m_k": {"100 K": 0.132, "150 K": 0.137, "200 K": 0.139, "250 K": 0.14, "300 K": 0.141, "400 K": 0.141, "500 K": 0.142, "600 K": 0.142}}, "dielectric_response": {"method": "Perturbation theory in r²SCAN+rVV10 by our DFT code, on one shifted k-point, with the ions' part from the harmonic modes at Γ. One soft mode can dominate that part in a cell.", "known_error": "These weren't checked against measurements, and defect levels in a quenched cell's gap can inflate them. In 99 chalcogenide cells the electronic constant was a median 6% above that of a method in VASP, and the static one 9%. In this cell, the program warned that the k-points may be too few for this response.", "electronic_dielectric_constant": 17.0, "static_dielectric_constant": 27.9, "mean_born_charges_e": {"Ge": 1.99, "In": 3.03, "Te": -1.73}}, "notes_on_the_results": {"remarks": ["3 of the 6 melts showed Bragg peaks at first, and ended amorphous only when cooled again, faster."]}, "run_times": ["r²SCAN+rVV10 relaxation, perturbation theory with a field and Allen–Feldman sums in our DFT code (104 atoms): 3,069 s on 16 vCPUs (AMD EPYC)."]}